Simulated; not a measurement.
{"formula": "Ba2Ag2CuZnF14", "space_group": "C2/c", "property": "magnetic ground state among collinear orders", "method": {"name": "r²SCAN+U (U = 3 eV on Cu)", "program": "dft", "known_error": "It can choose the wrong order, or give one to a crystal that really has none, and on three antiferromagnets of divalent Cu in our tests, r²SCAN with a U made the strongest coupling 1.3 to 1.9 times the measured one. Its competing phases and elements may have used any of our builds. Put on one zero, their energies agreed within 0.13 meV per atom in nine of ten, but about one magnetic run in fifty ended in another state."}, "notes": ["The moments are spins alone, and a site's is that within a sphere whose radius is about 0.4 of its atom's shortest bond.", "A label such as F1 counts that element's sites, in the structure's order.", "Where Cu is beyond divalent, the gap and the moments can be false: r²SCAN with a U gave both to LaCuO₃, whose films are paramagnetic metals (Wang et al., arXiv:2504.07369, 2025)."], "caution": "Some of these results are doubtful; see the notes after them.", "structure": {"cell": {"a": 14.109, "b": 5.235, "c": 14.85, "beta": 90.51}, "sites": [["Ag", "8f", 0.1169, 0.4823, 0.3732], ["Ba", "8f", 0.1847, 0.4222, 0.1206], ["Cu", "4a", 0, 0, 0], ["Zn", "4e", 0, 0.9481, 0.25], ["F", "8f", 0.0131, 0.3675, 0.6669], ["F", "8f", 0.0424, 0.0889, 0.1181], ["F", "8f", 0.0757, 0.3057, 0.494], ["F", "8f", 0.1108, 0.1771, 0.281], ["F", "8f", 0.1372, 0.2003, 0.9553], ["F", "8f", 0.1773, 0.3058, 0.7713], ["F", "8f", 0.2463, 0.1001, 0.5877]], "relaxed_in": "r²SCAN+U (U = 3 eV on Cu)", "starting_structure": "a calculated one from the Materials Project"}, "values": {"magnetic_order": "antiferromagnetic", "kind_of_order_is_decided_in_this_method": true, "net_moment_μB_per_formula_unit": 0.0, "site_moments_μB": {"Ag": [0.93, -0.93], "Cu": [0.79, -0.79], "F1": [0.14, -0.14], "F2": [0.05, -0.05], "F3": [0.09, -0.09], "F4": [0.13, -0.13], "F5": [0.18, -0.18], "F6": [0.19, -0.19], "F7": [0.2, -0.2]}, "list_of_orders": [{"order": "the ground state's order (spins opposed in all of the Ag–Cu pairs at 3.55 Å, none at 3.69 Å and half at 5.72 Å)", "energy_meV_per_magnetic_atom": -8.1}, {"order": "spins opposed in all of the Ag–Cu pairs at 3.55 Å, all at 3.69 Å and none at 5.72 Å", "energy_meV_per_magnetic_atom": -4.6}, {"order": "Ag opposed to Cu (spins opposed in all of the Ag–Cu pairs at 3.55 Å, all at 3.69 Å and all at 5.72 Å)", "energy_meV_per_magnetic_atom": -3.8}, {"order": "spins opposed in 3/4 of the Ag–Cu pairs at 3.55 Å, 3/4 at 3.69 Å and 3/4 at 5.72 Å", "energy_meV_per_magnetic_atom": -2.9}, {"order": "parallel spins", "energy_meV_per_magnetic_atom": 0}]}, "ground_state": {"method": "r²SCAN+U", "program": "dft", "energy_above_hull_meV_per_atom": 43}, "notes_on_the_results": {"notes": ["By their coarse meshes of k-points, the list's energies can be several meV off.", "Spins are opposed in all of the Ag–Cu pairs at 3.56 Å and in none at 3.70 Å.", "This is the lowest state found from 22 collinear starts. The list's distances and energies, per Ag or Cu atom, are from rougher runs with fewer k-points, on the structure relaxed from parallel spins. With the two compared states relaxed and with the full k-points, this state lies 9.4 meV per Ag or Cu atom below parallel spins. The list leaves out further states, from −2.7 up.", "The electrons with a U may settle in several states, and this is the lowest that a search found in this cell.", "The crystal has moments on Ag, which has no U, and in our tests on such compounds the gap in r²SCAN+U was typically a third of HSE06's."]}}